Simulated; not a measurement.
{"formula": "CaSc3Ag4", "space_group": "P4/mmm", "property": "Bader charges", "method": {"name": "r²SCAN, with Bader's analysis of the density", "program": "our DFT code", "known_error": "In our tests on over 100 crystals, our DFT code's and VASP's mean charges of an element differed by 0.01 e in the median, and by about 0.3 e at most, in perchlorates, where our DFT code's match a calculation with all the electrons."}, "notes": ["Sites are numbered by element in the order of the structure's list, and are given only where an element's atoms differ by 0.05 e or more.", "A Bader charge is not an oxidation state: in a salt it's usually smaller, and in an alloy it also counts how the atoms share the space.", "Our own script averages the atoms' charges, and gives any maximum of the density on a bond between two like atoms of a non-metal or metalloid to those atoms.", "Electrons between the atoms, as in an electride, count as an atom's unless the density has a maximum there."], "values": {"mean_charges_e": {"Ca": 1.33, "Sc": 1.52, "Ag": -1.48}, "charges_of_unlike_sites_e": {"Sc1": 1.53, "Sc2": 1.48, "Sc3": 1.56}, "mean_basin_volumes_Å3": {"Ca": 13.6, "Sc": 12.7, "Ag": 29.0}}, "structure": {"cell": {"a": 4.903, "c": 6.973}, "sites": [["Ca", "1a", 0, 0, 0], ["Sc", "1b", 0, 0, 0.5], ["Sc", "1c", 0.5, 0.5, 0], ["Sc", "1d", 0.5, 0.5, 0.5], ["Ag", "4i", 0, 0.5, 0.2692]], "relaxed_in": "r²SCAN", "starting_structure": "a calculated one from the Alexandria database"}, "ground_state": {"method": "r²SCAN", "program": "our DFT code", "energy_above_hull_meV_per_atom": 37, "magnetic_order": "none"}, "run_times": {"this_property": ["Our DFT code, r²SCAN single point with Bader charges (8 atoms, 490 k-points): 16 s on 4 vCPUs (AMD EPYC)."]}}